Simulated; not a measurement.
{"formula": "LiFeGe2O6", "space_group": "C2/c", "property": "magnetic ordering temperature, exchange couplings and magnons", "method": {"name": "r²SCAN+U (U = 2.5 eV on Fe) fit to collinear orders' energies, with a classical Monte Carlo", "program": "The DFT code and UppASD 6.0.2", "known_error": "On oxides and fluorides with a U it was mostly too low, and came within a quarter of the measured ordering temperature for 7 of 9 in our first test but only 1 of 11 in a second, where it gave 0.1 to 2 times the measured one, and it was far too high for a ferromagnetic iodide."}, "notes": ["These values belong to the calculated collinear order, which may well not be the real one, and another order would have others.", "The couplings are from the energies of collinear orders, with the relaxed crystal held. 16 runs were made, in cells of up to 40 atoms. The k-meshes have 18 to 36 points.", "The model leaves out anisotropy, which can hold a collinear order against a small gain.", "The Curie–Weiss temperature is much rougher than an ordering temperature, and can have the wrong sign where couplings compete.", "A coupling's neighbours are the number of such pairs that an atom of its first site has, on average.", "With the same couplings, quantum spins S would have mean-field and Curie–Weiss temperatures (S + 1)/S times as large as these classical ones.", "With a U the couplings and magnons may still be too strong. Classical spins order too low, which can hide that in the temperature.", "The remaining notes are on the crystal's structure and ground state.", "In our tests on oxides, the gap in r²SCAN with a U missed measured ones by 0.5 eV on average, and was about as often too wide as too narrow.", "r²SCAN+U can choose the wrong magnetic order, or give one to a crystal that really has none."], "caution": "Some of these results are doubtful; see the notes after them.", "values": {"neel_temperature_K": null, "mean_field_temperature_K": null, "curie_weiss_temperature_K": -68, "model_keeps_the_order": false, "magnon_bandwidth_meV": null, "mean_spins_with_what_they_induce_μB": {"Fe": 5.0}, "chief_couplings": [{"pair": "Fe–Fe", "distance_Å": 3.22, "neighbours": 2, "spins": "opposed", "J_meV": -2.69}, {"pair": "Fe–Fe", "distance_Å": 5.55, "neighbours": 2, "spins": "parallel", "J_meV": -2.03}, {"pair": "Fe–Fe", "distance_Å": 5.55, "neighbours": 2, "spins": "parallel", "J_meV": -0.2}, {"pair": "Fe–Fe", "distance_Å": 6.68, "neighbours": 4, "spins": "opposed", "J_meV": -1.82}, {"pair": "Fe–Fe", "distance_Å": 7.13, "neighbours": 2, "spins": "parallel", "J_meV": -0.04}, {"pair": "Fe–Fe", "distance_Å": 7.44, "neighbours": 4, "spins": "opposed", "J_meV": -0.01}, {"pair": "Fe–Fe", "distance_Å": 7.5, "neighbours": 2, "spins": "opposed", "J_meV": -0.21}]}, "structure": {"cell": {"a": 10.215, "b": 8.601, "c": 5.544, "beta": 110.65}, "sites": [["Li", "4e", 0, 0.2249, 0.25], ["Fe", "4e", 0, 0.5951, 0.25], ["Ge", "8f", 0.2131, 0.093, 0.7458], ["O", "8f", 0.1033, 0.4084, 0.1463], ["O", "8f", 0.1413, 0.0296, 0.4217], ["O", "8f", 0.1439, 0.2773, 0.714]], "relaxed_in": "r²SCAN+U (U = 2.5 eV on Fe)", "starting_structure": "a calculated one from the Materials Project"}, "ground_state": {"method": "r²SCAN+U", "program": "dft", "energy_above_hull_meV_per_atom": 16, "magnetic_order": "antiferromagnetic"}, "notes_on_the_results": {"notes": ["They are fitted to E = −Σ J e·e over pairs of unit vectors, so a positive J favours parallel spins. There are 7 couplings, out to 7.5 Å, which take in those of longer bonds. The fit misses the energies by 0.01 meV per spin, where those energies span 13 meV per spin.", "All of one atom's couplings add up to: Fe +8.57 meV. In such a sum each counts as positive where it favours this order. In the model, parallel spins lie 13 meV per spin above this order, with the structure held.", "Cooled in UppASD, the model ends in a spiral or canted state, 0.38 meV per spin below this order. That gain is 8.1% of the cooled state's energy. In that state the Fe–Fe pairs at 3.22 Å that are opposed in this order have a mean cosine of −0.56, and the Fe–Fe pairs at 5.55 Å that are parallel in this order have a mean cosine of −0.19.", "In a classical Monte Carlo (UppASD) the cooled state orders at 18 K, against 36 K in mean field. Since that state isn't the collinear order that was calculated, neither of its temperatures is given as a value.", "The remaining notes are on the crystal's structure and ground state.", "Another structure of this formula, a measured one (COD 9013617) in space group P2_1/c, lies 9 meV per atom below the crystal."]}, "run_times": {"this_property": ["r²SCAN+U single point, 14 runs (40 atoms, spin-polarised): from 10 s (24 k-points) to 28 s (30 k-points) on 16 vCPUs (AMD EPYC), summing to 3.7 min.", "r²SCAN+U single point, 2 runs (20 atoms, 36 k-points, spin-polarised): 16 to 22 s each on 4 vCPUs (AMD EPYC).", "UppASD, classical Heisenberg Monte Carlo temperature scan with the model's ground state (4 spins and 36 couplings per cell, supercells of some thousands of spins): 1.7 min on 16 vCPUs (AMD EPYC).", "Together these used 88 vCPU-minutes."]}}